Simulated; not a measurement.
{"series": "recombinative desorption, as the cover of the other sites changes (reaction: Br* + H* → HBr(g); crystal: Si; face: (001)-2×1 with rebonded SB steps; at the two atoms of the upper terrace's last dimer (Si–Br and Ge–H))", "what_changes": "the cover of the other sites", "about": "These values are gathered from the members' own records, and the series may have further members that aren't given here. A pair of members is compared in the methods that have both. The methods disagree on it if two put it in opposite orders, each by more than any stated margin, and it's otherwise too close to tell if one is within that margin. Signs are counted likewise. A percentage is null where the mean size is within the margin. Agreement between methods doesn't show that they're right.", "quantities": [{"quantity": "the largest rise on the whole way from the reactants to the products, any desorption included, in eV", "methods_and_checks": [{"for": ["H"], "about": "Plane-wave PAW DFT on slabs in the DFT code, with no zero-point terms. A learned potential proposed the structures, r²SCAN+rVV10 converged them, and any other method is a single point on those. This sort of step missed our check against measurements. Against 6 measured barriers to the desorption of H₂ from Si, Ge and diamond, and of HCl and HBr from Ge, with zero-point terms added and the lowest of our mechanisms for each, r²SCAN+rVV10 was off by 0.33 eV on average (15% of their mean size), and too high in 4. On the same structures the error was 0.34 eV (15%) in HSE06-D3(BJ), 0.43 eV (19%) in rev-vdW-DF2, 0.49 eV (21%) in RPBE. Of 8 differences over 0.3 eV between those cases, r²SCAN+rVV10 had the right sign in 8, and was off by 0.63 eV (39%) on average. Most of the references rest on desorption peaks with an assumed prefactor, and are uncertain by about 15%. The largest misses, on diamond, are each for one mechanism. RPBE has no dispersion term, so can put a state that dispersion binds, as it does a large adsorbed molecule, far too high. The methods' agreement is therefore also counted without it. A value “on a cluster” is a hybrid's on the slab, corrected to the named method on a cluster that is cut from it, and so isn't independent of that hybrid's."}, {"for": ["none"], "about": "Plane-wave PAW DFT on slabs in the DFT code, with no zero-point terms. A learned potential proposed the structures, r²SCAN+rVV10 converged them, and any other method is a single point on those. This sort of step missed our check against measurements. Against 6 measured barriers to the desorption of H₂ from Si, Ge and diamond, and of HCl and HBr from Ge, with zero-point terms added and the lowest of our mechanisms for each, r²SCAN+rVV10 was off by 0.33 eV on average (15% of their mean size), and too high in 4. On the same structures the error was 0.34 eV (15%) in HSE06-D3(BJ), 0.43 eV (19%) in rev-vdW-DF2, 0.49 eV (21%) in RPBE. Of 8 differences over 0.3 eV between those cases, r²SCAN+rVV10 had the right sign in 8, and was off by 0.63 eV (39%) on average. Most of the references rest on desorption peaks with an assumed prefactor, and are uncertain by about 15%. The largest misses, on diamond, are each for one mechanism. RPBE has no dispersion term, so can put a state that dispersion binds, as it does a large adsorbed molecule, far too high. The methods' agreement is therefore also counted without it."}], "members": [{"member": "H", "note": "No saddle was found. Its own record lists a doubt.", "r²SCAN+rVV10": 2.71, "CCSD(T) on a cluster": 2.67, "HSE06-D3(BJ)": 2.72, "rev-vdW-DF2": 2.4, "RPBE": 2.1, "ωB97M-V on a cluster": 2.82}, {"member": "none", "note": "No saddle was found. Its own record lists a doubt.", "r²SCAN+rVV10": 2.46, "HSE06-D3(BJ)": 2.48, "rev-vdW-DF2": 2.13, "RPBE": 2.07}], "agreement": {"margin": 0.03, "all methods but CCSD(T) on a cluster and RPBE and ωB97M-V on a cluster": {"on_each_member's_sign": {"agree": 2, "disagree": 0}, "on_each_pair's_order": {"agree": 1, "disagree": 0}}, "all methods": {"on_each_member's_sign": {"agree": 2, "disagree": 0}, "on_each_pair's_order": {"agree": 0, "disagree": 0, "too_close_to_tell": 1}}, "HSE06-D3(BJ) against r²SCAN+rVV10": {"on_each_member's_sign": {"agree": 2, "disagree": 0}, "on_each_pair's_order": {"agree": 1, "disagree": 0}, "mean_difference": 0.015, "mean_absolute_difference_as_percent_of_the_mean_size": 0.6, "mean_absolute_difference_in_changes_between_members_as_percent_of_their_mean_size": 4.0}, "rev-vdW-DF2 against r²SCAN+rVV10": {"on_each_member's_sign": {"agree": 2, "disagree": 0}, "on_each_pair's_order": {"agree": 1, "disagree": 0}, "mean_difference": -0.32, "mean_absolute_difference_as_percent_of_the_mean_size": 12.4, "mean_absolute_difference_in_changes_between_members_as_percent_of_their_mean_size": 8.0}, "RPBE against r²SCAN+rVV10": {"on_each_member's_sign": {"agree": 2, "disagree": 0}, "on_each_pair's_order": {"agree": 0, "disagree": 0, "too_close_to_tell": 1}, "mean_difference": -0.5, "mean_absolute_difference_as_percent_of_the_mean_size": 19.3, "mean_absolute_difference_in_changes_between_members_as_percent_of_their_mean_size": 88.0}}}, {"quantity": "the reaction energy, in eV", "methods_and_checks": [{"for": ["H"], "about": "Plane-wave PAW DFT on slabs in the DFT code, with no zero-point terms. A learned potential proposed the structures, r²SCAN+rVV10 converged them, and any other method is a single point on those. This sort of step missed our check against measurements. Against 6 measured barriers to the desorption of H₂ from Si, Ge and diamond, and of HCl and HBr from Ge, with zero-point terms added and the lowest of our mechanisms for each, r²SCAN+rVV10 was off by 0.33 eV on average (15% of their mean size), and too high in 4. On the same structures the error was 0.34 eV (15%) in HSE06-D3(BJ), 0.43 eV (19%) in rev-vdW-DF2, 0.49 eV (21%) in RPBE. Of 8 differences over 0.3 eV between those cases, r²SCAN+rVV10 had the right sign in 8, and was off by 0.63 eV (39%) on average. Most of the references rest on desorption peaks with an assumed prefactor, and are uncertain by about 15%. The largest misses, on diamond, are each for one mechanism. RPBE has no dispersion term, so can put a state that dispersion binds, as it does a large adsorbed molecule, far too high. The methods' agreement is therefore also counted without it. A value “on a cluster” is a hybrid's on the slab, corrected to the named method on a cluster that is cut from it, and so isn't independent of that hybrid's."}, {"for": ["none"], "about": "Plane-wave PAW DFT on slabs in the DFT code, with no zero-point terms. A learned potential proposed the structures, r²SCAN+rVV10 converged them, and any other method is a single point on those. This sort of step missed our check against measurements. Against 6 measured barriers to the desorption of H₂ from Si, Ge and diamond, and of HCl and HBr from Ge, with zero-point terms added and the lowest of our mechanisms for each, r²SCAN+rVV10 was off by 0.33 eV on average (15% of their mean size), and too high in 4. On the same structures the error was 0.34 eV (15%) in HSE06-D3(BJ), 0.43 eV (19%) in rev-vdW-DF2, 0.49 eV (21%) in RPBE. Of 8 differences over 0.3 eV between those cases, r²SCAN+rVV10 had the right sign in 8, and was off by 0.63 eV (39%) on average. Most of the references rest on desorption peaks with an assumed prefactor, and are uncertain by about 15%. The largest misses, on diamond, are each for one mechanism. RPBE has no dispersion term, so can put a state that dispersion binds, as it does a large adsorbed molecule, far too high. The methods' agreement is therefore also counted without it."}], "members": [{"member": "H", "note": "Its own record lists a doubt.", "r²SCAN+rVV10": 2.71, "CCSD(T) on a cluster": 2.67, "HSE06-D3(BJ)": 2.72, "rev-vdW-DF2": 2.4, "RPBE": 2.1, "ωB97M-V on a cluster": 2.82}, {"member": "none", "note": "Its own record lists a doubt.", "r²SCAN+rVV10": 2.46, "HSE06-D3(BJ)": 2.48, "rev-vdW-DF2": 2.13, "RPBE": 1.84}], "agreement": {"margin": 0.03, "all methods but CCSD(T) on a cluster and RPBE and ωB97M-V on a cluster": {"on_each_member's_sign": {"agree": 2, "disagree": 0}, "on_each_pair's_order": {"agree": 1, "disagree": 0}}, "all methods": {"on_each_member's_sign": {"agree": 2, "disagree": 0}, "on_each_pair's_order": {"agree": 1, "disagree": 0}}, "HSE06-D3(BJ) against r²SCAN+rVV10": {"on_each_member's_sign": {"agree": 2, "disagree": 0}, "on_each_pair's_order": {"agree": 1, "disagree": 0}, "mean_difference": 0.015, "mean_absolute_difference_as_percent_of_the_mean_size": 0.6, "mean_absolute_difference_in_changes_between_members_as_percent_of_their_mean_size": 4.0}, "rev-vdW-DF2 against r²SCAN+rVV10": {"on_each_member's_sign": {"agree": 2, "disagree": 0}, "on_each_pair's_order": {"agree": 1, "disagree": 0}, "mean_difference": -0.32, "mean_absolute_difference_as_percent_of_the_mean_size": 12.4, "mean_absolute_difference_in_changes_between_members_as_percent_of_their_mean_size": 8.0}, "RPBE against r²SCAN+rVV10": {"on_each_member's_sign": {"agree": 2, "disagree": 0}, "on_each_pair's_order": {"agree": 1, "disagree": 0}, "mean_difference": -0.615, "mean_absolute_difference_as_percent_of_the_mean_size": 23.8, "mean_absolute_difference_in_changes_between_members_as_percent_of_their_mean_size": 4.0}}}]}